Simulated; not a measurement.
{"formula": "Rb4La3CeSe8", "space_group": "R-3m", "property": "effective masses", "method": {"name": "r²SCAN+rVV10 without spin–orbit coupling or phonons, as the bare bands' conductivity masses, averaged over each edge's carriers at 300 K", "program": "The DFT code and BoltzTraP2 26.3.1"}, "notes": ["A carrier's mass is the harmonic mean over directions.", "The distance to the next band is the least at one k-point, among the states within 0.1 eV of the edge.", "A density-of-states mass is that of one band with both spins which would hold as many carriers.", "The moments are held in their order, which a real crystal may have lost at 300 K. Another order, even of nearly the same energy, can halve or double a heavy mass.", "Values are capped at 50 mₑ. A heavier mass is only rough, and the interpolation's noise can make it far too light.", "The calculated cell is nearly 4 copies of a smaller one. That folds the bands, so the next band can be the same one, brought from another wavevector.", "The remaining notes are on the crystal's structure and ground state.", "r²SCAN leaves the 4f electron of trivalent Ce at the Fermi level, which can make an insulator a metal. A partly filled 4f shell has several states in r²SCAN, and a calculation can end in one that is up to 0.1 eV per atom above the lowest.", "r²SCAN+rVV10 can choose the wrong magnetic order, or give one to a crystal that really has none."], "caution": "Some of these results are doubtful; see the notes after them.", "structure": {"cell": {"a": 8.858, "c": 23.635}, "sites": [["Rb", "3a", 0, 0, 0], ["Rb", "9e", 0.5, 0, 0], ["La", "9d", 0.5, 0, 0.5], ["Ce", "3b", 0, 0, 0.5], ["Se", "6c", 0, 0, 0.2351], ["Se", "18h", 0.1655, 0.8345, 0.5681]], "relaxed_in": "r²SCAN+rVV10", "starting_structure": "a calculated one from the Alexandria database"}, "values": {"electron_mass_mₑ": 14, "electron_masses_by_direction_mₑ": {"in the ab plane": 11, "along c": 44}, "electron_density_of_states_mass_mₑ": 12, "effective_density_of_conduction_states_at_300_K_per_cm3": 9.9e+20, "distance_to_the_next_conduction_band_of_its_spin_eV": 0.0, "distance_to_the_conduction_bottom_of_the_other_spin_eV": 0.05, "hole_mass_mₑ": "over 50", "hole_masses_by_direction_mₑ": {"in the ab plane": "over 50", "along c": "over 50"}, "hole_density_of_states_mass_mₑ": 16, "effective_density_of_valence_states_at_300_K_per_cm3": 1.6e+21, "distance_to_the_next_valence_band_of_its_spin_eV": 1.52, "distance_to_the_valence_top_of_the_other_spin_eV": 1.5}, "ground_state": {"method": "r²SCAN+rVV10", "program": "dft", "energy_above_hull_meV_per_atom": 0, "magnetic_order": "ferromagnetic", "kind_of_order_is_decided_in_this_method": false}, "notes_on_the_results": {"notes": ["Holes: 5300 mₑ in the ab plane and 10000 along c, with a harmonic mean of 6300. Their density-of-states mass, that of one band with both spins which would hold as many carriers as all their valleys do, is 16.2 mₑ. At the edge's own wavevector, the next band of its spin lies 1.52 eV lower. Among the states within 0.1 eV of the edge, that vertical distance is no smaller. The other spin's edge lies about 1.50 eV lower.", "The gap of these bands, 1.05 eV, is well under HSE06's, 2.98, so their edges may be other states than the real ones, or have other shapes.", "The conduction band may be cerium's 4f, which r²SCAN misplaces.", "The remaining notes are on the crystal's structure and ground state.", "The magnetic order is undecided, since the lowest states are too close to rank with confidence. The spins lie 8.9 Å or more apart and hardly couple, so they would be paramagnetic at all but the lowest temperatures.", "Beside the open 4f shell of trivalent Ce, the gap in r²SCAN+rVV10 usually opens at the 4f levels, and one of this size was typically a third of HSE06's in our tests."], "on_the_method": {"known_error": "We have no test on magnets or on bands as narrow as its electrons' and holes', whose masses depend strongly on the functional, and whose real carriers often hop as small polarons."}}, "run_times": {"this_property": ["r²SCAN+rVV10 single point with band energies, 6 runs (16 atoms, 128 k-points, spin-polarised): from 36 s (bands at 17 k-points) to 13 min (bands at 320 k-points) on 16 vCPUs, summing to 25 min.", "BoltzTraP2, band interpolation and Boltzmann transport (16 atoms, 10 bands, 233 irreducible k-points): 5 s on 4 vCPUs (AMD EPYC).", "Together these used 6.7 vCPU-hours."]}}